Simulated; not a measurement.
{"formula": "TiVMnFe", "space_group": "F-43m", "property": "plasma frequency and Fermi velocity", "method": {"name": "r²SCAN", "program": "The DFT code and BoltzTraP2 26.3.1", "known_error": "In our tests on 28 metals, its plasma frequencies missed the measured ones by 13% in the median and were mostly too high, most of all in the magnets Fe and FeSn, at 1.7 and 2.6 times the measured."}, "notes": ["BoltzTraP2 interpolated the bands from 145 irreducible k-points. The sums over the Fermi surface are at 300 K, without spin–orbit coupling. The plasma frequency is Drude's, unscreened. All electrons are taken to have one mean free path λ, which isn't calculated. Correlations that make electrons heavier are left out.", "These are the figures of the magnetic order that is given, and can change much with that order.", "The remaining notes are on the crystal's structure and ground state.", "r²SCAN puts the magnetic metals Cr, Fe and Co too low in energy beside many of their compounds, so one that has been made can seem unstable, most of all where that element is among its competing phases.", "r²SCAN can give a metal moments that are too large, or that the real one lacks, and can choose the wrong order."], "values": {"plasma_frequency_eV": 5.28, "rms_fermi_velocity_1e5_m_per_s": 5.04, "resistivity_times_mean_free_path_1e-16_ohm_m2": 9.68, "spin_polarisation_of_current_percent": 24}, "structure": {"cell": {"a": 5.973}, "sites": [["Ti", "4a", 0, 0, 0], ["V", "4b", 0.5, 0.5, 0.5], ["Mn", "4c", 0.25, 0.25, 0.25], ["Fe", "4d", 0.75, 0.75, 0.75]], "relaxed_in": "r²SCAN", "starting_structure": "a calculated one from the Alexandria database"}, "ground_state": {"method": "r²SCAN", "program": "dft", "energy_above_hull_meV_per_atom": 76, "magnetic_order": "ferrimagnetic"}, "notes_on_the_results": {"notes": ["The mean plasma frequency is 4.17 eV for the majority spin and 3.25 eV for the minority spin, which add in squares. In these sums the two spins have 0.27 and 0.29 states per eV and atom, with root-mean-square velocities of 5.75 and 4.28 × 10⁵ m/s. With one relaxation time, the current's spin polarisation is 24%, in favour of the majority spin."]}, "run_times": {"this_property": ["r²SCAN single point with band energies, 3 runs (4 atoms, 16×16×16 k-mesh, spin-polarised): from 22 s (bands at 56 k-points) to 62 s (bands at 320 k-points) on 4 vCPUs (Intel Xeon), summing to 1.8 min.", "BoltzTraP2, band interpolation and Boltzmann transport, 2 runs (4 atoms, 9 bands): 17 s (56 irreducible k-points) and 18 s (145 irreducible k-points) on 4 vCPUs (Intel Xeon).", "Together these used 9.5 vCPU-minutes."]}}